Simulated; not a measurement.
{"formula": "HgCdS2", "space_group": "P-4m2", "property": "refractive index and optical absorption", "method": {"name": "r²SCAN+rVV10 by independent particles, moved to HSE06's gap, without excitons, local fields, phonons or spin–orbit coupling", "program": "dft", "known_error": "In our tests on 54 crystals with direct gaps over 1.2 eV, it missed the refractive index measured below the gap by 3% on average, while Abbe numbers were about a quarter too high, and absorption near the edge was often only half the measured."}, "notes": ["The onsets share the error of HSE06's gap. In our tests on 150 semiconductors to which it gave 1 to 4 eV, HSE06 missed the measured gap by 0.3 eV on average, and was up to about 1 eV too narrow in ionic ones.", "The remaining notes are on the crystal's structure and ground state.", "Without spin–orbit coupling, a narrow gap in r²SCAN+rVV10 of a compound of Sb, Te, Hg or Tl can be too wide as well as too narrow."], "caution": "Some of these results are doubtful; see the notes after them.", "structure": {"cell": {"a": 4.16, "c": 5.85}, "sites": [["Hg", "1a", 0, 0, 0], ["Cd", "1c", 0.5, 0.5, 0.5], ["S", "2g", 0, 0.5, 0.2533]], "relaxed_in": "r²SCAN+rVV10", "starting_structure": "a calculated one from the Open Quantum Materials Database"}, "values": {"refractive_index_at_long_wavelengths": 2.58, "electronic_permittivity": 6.67, "refractive_index_at_589_nm": 2.68, "refractive_index_at_589_nm_by_polarisation": {"across c": 2.69, "along c": 2.68}, "birefringence_at_long_wavelengths": 0.012, "birefringence_at_589_nm": 0.005, "abbe_number": null, "onset_of_direct_absorption_at_1_per_μm_eV": 1.25, "onset_above_band_gap_eV": 0.02, "onset_of_direct_absorption_at_10_per_μm_eV": 2.51, "direct_absorption_at_589_nm_per_μm": 7.7, "efficiency_of_an_ideal_solar_cell_0.5_μm_thick_by_direct_absorption_percent": 32.1}, "ground_state": {"method": "r²SCAN+rVV10", "program": "dft", "energy_above_hull_meV_per_atom": 26, "magnetic_order": "none"}, "notes_on_the_results": {"notes": ["Every transition is moved up by 0.62 eV, which makes the least direct gap 1.23 eV, as in HSE06. That is also its band gap.", "The transition across r²SCAN+rVV10's least direct gap, at Γ, is allowed: its Kane energy 2|p|²/m is 7.61 eV, as a mean over polarisations (7.6 across c and 7.5 along c). That is summed over the 3 transitions within about 0.03 eV of the lowest.", "The polarisations' onsets lie close together: their spread, from where one reaches 1 per μm to where all do, is 0.02 eV.", "Up to 8 eV, the mean ε₂, smoothed, has peaks of 6.5 at 3.8 eV and 8.5 at 6.7 eV.", "Light of 589 nm lies above the direct gap, so the index there is the real part of a complex one, which we haven't tested and which can change fast with the wavelength. The mean index doesn't rise from 656 nm to 486, where it is 2.70 and 2.68, so it has no Abbe number.", "Sunlight (AM1.5G) offers 38.8 mA/cm² above the band gap of 1.23 eV, of which a film 500 nm thick on a mirror, with no reflection at its front, absorbs 37.5. With only the radiative loss of a perfect absorber with that gap, a film's efficiency would be 32.1%. That is as uncertain as the absorption near the edge.", "The shift exceeds the gap that it corrects, so the strength of the absorption near the edge is uncertain."]}, "run_times": {"this_property": ["HSE06 single point (4 atoms, 245 k-points): 10 s on 16 vCPUs (AMD EPYC).", "r²SCAN+rVV10 single point with independent-particle optics, 2 runs (4 atoms, 288 k-points): 16 s (1 k-point for the optics, 7 empty bands) and 2.5 min (20 empty bands) on 4 vCPUs (Intel Xeon).", "Together these used 14 vCPU-minutes."]}}